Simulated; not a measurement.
{"formula": "NbVCr", "space_group": "Imma", "property": "Bader charges", "method": {"name": "r²SCAN, with Bader's analysis of the density", "program": "our DFT code", "known_error": "In our tests on over 100 crystals, our DFT code's and VASP's mean charges of an element differed by 0.01 e in the median, and by about 0.3 e at most, in perchlorates, where our DFT code's match a calculation with all the electrons."}, "notes": ["A Bader charge is not an oxidation state: in a salt it's usually smaller, and in an alloy it also counts how the atoms share the space.", "Our own script averages the atoms' charges, and gives any maximum of the density on a bond between two like atoms of a non-metal or metalloid to those atoms.", "Electrons between the atoms, as in an electride, count as an atom's unless the density has a maximum there.", "The remaining notes are on the crystal's structure and ground state.", "r²SCAN puts the magnetic metals Cr, Fe and Co too low in energy beside many of their compounds, so one that has been made can seem unstable, most of all where that element is among its competing phases."], "caution": "The crystal's structure or ground state is in some doubt; see the notes after the results.", "structure": {"cell": {"a": 4.914, "b": 5.039, "c": 6.996}, "sites": [["Nb", "4e", 0, 0.25, 0.6238], ["V", "4a", 0, 0, 0], ["Cr", "4c", 0.25, 0.25, 0.25]], "relaxed_in": "r²SCAN", "starting_structure": "a calculated one from the Materials Project"}, "values": {"mean_charges_e": {"Nb": 0.61, "V": 0.12, "Cr": -0.72}, "mean_basin_volumes_Å3": {"Nb": 15.9, "V": 12.6, "Cr": 14.8}}, "ground_state": {"method": "r²SCAN", "program": "our DFT code", "energy_above_hull_meV_per_atom": 23, "magnetic_order": "antiferromagnetic", "kind_of_order_is_decided_in_this_method": false}, "notes_on_the_results": {"notes": ["The remaining notes are on the crystal's structure and ground state.", "The magnetic order is undecided, since the lowest states are too close to rank with confidence. DFT often gives a metal weak moments that the real one lacks, so this one's may not be real."]}, "run_times": {"this_property": ["Our DFT code, r²SCAN single point with Bader charges (6 atoms, 10×10×10 k-mesh, spin-polarised): 55 s on 16 vCPUs (AMD EPYC)."]}}